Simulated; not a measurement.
{"formula": "AgAl3As2Se2", "space_group": "P-4m2", "property": "point defect", "of": {"defect": "Si on Al's site", "site": ["Al", "1d", 0, 0, 0.5]}, "method": {"name": "HSE06 supercell at one k-point, with the atoms held where r²SCAN left them after a search in PBEsol, and corrected for its size", "program": "VASP 6.6.1, with our DFT code for the band gap and the permittivities, and pydefect 0.10.1 for the correction", "known_error": "Twenty donors' levels were 0.13 eV from measured ones on average, but the eight deeper than 0.1 eV were 0.3 off and the worst 1.2."}, "notes": ["Charges from +1 to −1 were calculated, in a supercell of 64 atoms whose images lie 11.3 Å apart. There, at one mean-value k-point, away from Γ, VASP relaxed twelve defect structures with PBEsol, and then, with r²SCAN, the best at each charge that the defect held. A relaxation stops, often at its first step in the second functional, once it is predicted to gain under 4 meV more in the first or 8 meV in the second, and that gain is counted. One that runs out of steps may have up to 50 meV left. The size correction (after Kumagai and Oba) uses a static permittivity of 8.9 to 9.4 by axis. Of two sites it is on the one that is lowest at a charge of +1, by 0.37 eV in PBEsol. Its other charges were started only there, and on another site its levels may differ.", "Only the nearest neighbours are listed, so longer bonds may be left out.", "The remaining notes are on the crystal's structure and ground state.", "r²SCAN puts Cu's and Ag's filled d levels too high, so such a compound's gap is typically 0.6 to 1.1 eV too narrow, and can close."], "caution": "Some of these results are doubtful; see the notes after them.", "structure": {"cell": {"a": 3.989, "c": 11.963}, "sites": [["Ag", "1a", 0, 0, 0], ["Al", "1d", 0, 0, 0.5], ["Al", "2f", 0.5, 0.5, 0.2622], ["As", "2g", 0, 0.5, 0.3806], ["Se", "2g", 0, 0.5, 0.8536]], "relaxed_in": "r²SCAN", "starting_structure": "a calculated one, made by putting other elements into a structure from the Materials Project or the Crystallography Open Database and relaxing it with the learned potential PET-OMat"}, "values": {"host_band_gap_eV": 2.06, "stable_charges": [1, -1], "further_charges_may_be_stable": true, "transition_levels": [{"charges": "+1/-1", "above_valence_band_eV": 1.99, "below_conduction_band_eV": 0.08}]}, "ground_state": {"method": "r²SCAN", "program": "our DFT code", "energy_above_hull_meV_per_atom": 18, "magnetic_order": "none"}, "notes_on_the_results": {"notes": ["VASP then ran HSE06 on four of the defect's structures and on the perfect cell, with the atoms held. Those are the states that were stable in r²SCAN or might become so, and the hybrid hasn't tested any other charge. The valence-band top is the perfect cell's highest level, moved by r²SCAN's step from its k-point to the true top, and the gap of 2.1 eV is HSE06's by our DFT code.", "As the Fermi level rises through the gap, the defect's charge goes from +1 to −1. (+1/−1) lies 1.99 eV above the valence-band top and 0.08 eV below the conduction-band bottom. It takes more than one electron at once, but there the charge 0 lies 0.04 eV higher, so near that a negative U isn't shown.", "Counting from the valence-band top, the study from r²SCAN's energies, in the same gap, has (+1/0) at 1.84 eV. That study's energy at a charge of 0 isn't plain r²SCAN's, whose self-interaction tends to spread a carrier. The trapped electron's energy is taken from its orbital, as calculated in the same structure without that carrier. Not all of that study's levels are settled.", "At a charge of +1, it has 4 As at 2.39 Å, where Al had 4 As at 2.45 Å. At a charge of −1, it has 3 As at 2.40 Å and 1 Al at 2.90 Å, where Al had 4 As at 2.45 Å (of which 1 As is now 3.70 Å away), and lies 1.4 Å off the site.", "No starting structure put a second electron into the first one's distortion, so a state with two may lie lower than any here, which would deepen its level or add one.", "The level (+1/−1) lies so near the conduction-band bottom that the charge −1 may not be stable."]}, "run_times": {"this_property": ["Our DFT code, r²SCAN single point (8 atoms, 50 k-points): 8 s on 4 vCPUs (AMD EPYC).", "Our DFT code, HSE06 single point with band energies (8 atoms, 50 k-points, bands at 2 k-points): 29 s on 16 vCPUs (AMD EPYC).", "Our DFT code, r²SCAN single point with band energies (8 atoms, 150 k-points, bands at 4 k-points): 11 s on 4 vCPUs (AMD EPYC).", "Our DFT code, r²SCAN DFPT Γ-point phonons, permittivity and Born charges with their ground state (8 atoms, 100 k-points, further k-points of its own for the field's response): 30 s on 16 vCPUs (AMD EPYC).", "pydefect, finite-size charge corrections, 17 runs: 2 to 4 s each on 4 vCPUs, summing to 49 s.", "Its runs, timed or not, include those on the perfect crystal, and the semilocal search for the defect's structures."]}}